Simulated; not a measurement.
{"film": "amorphous LaAlO₃", "guest": "Rb", "charge": "+1", "method": "Plane-wave PAW DFT in our DFT code, at Γ, in fixed periodic cells with one added atom of the guest. Many starts were proposed by a learned potential, and r²SCAN found every structure here, with a cutoff of 330 eV, coarse grids and a held total spin. Energies are single points at those structures, with a free spin and the program's search for lower electronic states, in r²SCAN, r²SCAN+rVV10 and PBEsol at 570 eV, and in HSE06 and DD-PBE0 at 510 eV. (The cutoffs are smooth, and the program's warnings quote their upper ends, 10% higher.) Another method may prefer another site, spin or path than r²SCAN's. DD-PBE0 is PBE0 with 1/ε∞ of exact exchange, here 0.29. A full shell with a wide gap was tested for a magnetic state only in r²SCAN. There is no spin–orbit coupling, and no thermal or zero-point term. A cell's highest filled and lowest empty Kohn–Sham levels are given where they lie at the guest, shifted for its images, which can put them outside the gap.", "cells": "The film is modelled by 6 periodic cells, with no surface, which were chosen from 8 for a low energy and a wide gap. First the learned potential PET-MAD-S 1.6 quenched them from the melt at a median rate of about 60 K/ps, with springs to keep hot anions from pairing. r²SCAN, in an earlier build of our DFT code, then aged each by keeping whichever of over 100 local disturbances lowered it, and r²SCAN+rVV10 relaxed it to zero stress. This record uses 2 of them.", "check_against_measurements": "This film and charge haven't been checked. In the method's main check, which it missed, singly charged ions' barriers in SiO₂ and As₂Se₃ were about a quarter too low. Six looser comparisons were from 56% too low to 31% too high, and four disputed or doubtful measurements were missed by factors of 2 to 9.", "known_errors": "Cells' barriers scatter by a median 21% of their mean. A missed chain leaves a barrier too high, and a missed site too low. Searched twice as hard from another seed, 11 barriers under 2.8 eV moved by a mean of 7% (37% at worst). Higher ones are usually too high: 11 moved by a mean of 12% (39% at worst), mostly downwards. The RPA, at r²SCAN's structures, differed from 113 full shells' barriers by a mean of 4%, and VASP's r²SCAN from 14 barriers by 1%. In cells four times as large, 9 barriers at charge +1 moved by a mean of 1.4%, and 3 other saddles weren't found again. Real films have rarer and deeper traps, and other defects, than a few small cells do.", "film_alone": {"atoms_in_a_cell": {"Al": 21, "La": 21, "O": 63}, "density_g_per_cm3": 4.99, "r²SCAN_permittivity_at_Γ_as_a_median_of_three_cells": {"static": 16.14, "optical": 3.48}, "gap_at_Γ_eV": {"r²SCAN": 4.15, "r²SCAN+rVV10": 4.06, "PBEsol": 3.61, "HSE06": 5.2, "DD-PBE0": 6.3}}, "definitions": "A cell's barrier is the highest top on the lowest chain of hops found that takes the guest from its lowest site to a site at least 10 Å away, and counts from the lowest site. The search, in r²SCAN, pulled the guest from the low sites in many directions, ran elastic bands between some of them, converged the saddles that mattered, and relaxed to both sides of each. The other methods were run only at the first site and r²SCAN's one or two highest tops, so they can miss their own highest. It's that atom's own barrier, with no field and no other defect. The charge is the whole cell's, and the barrier has no correction for its images. The film's strain energy is that of its atoms as they stand, with the guest taken away, over the untouched film. Its lasting change compares the last site with the first, each emptied and relaxed. Two of the film's atoms count as bonded up to 0.33 Å over their covalent radii's sum, unless both are Si, Ge, B or P and they share two or more N, O or C neighbours. A bond is listed as broken or made only if their distance also changes by over 0.5 Å, and a metal's contacts with metals, Si or Ge aren't listed.", "this_charge's_mean_energy_over_the_stablest_at_mid-gap_eV": {"r²SCAN": 0.0, "HSE06": 0.0}, "mean_barrier_eV": {"r²SCAN": 3.29, "r²SCAN+rVV10": 3.27, "PBEsol": 2.97, "HSE06": 3.29, "DD-PBE0": 3.3}, "methods_spread_percent_of_r²SCAN's": 10, "methods_agree_on_the_cells'_order": true, "rates": {"about": "log₁₀ of the rate a second of such a move, from each method's mean barrier, with an assumed prefactor of 10¹³ a second, no field, and the film and the charge unchanged. An error of 0.2 eV is 1.5 powers of ten at 400 °C.", "100 °C": {"r²SCAN": -31.4, "r²SCAN+rVV10": -31.2, "PBEsol": -27.1, "HSE06": -31.4, "DD-PBE0": -31.6, "r²SCAN's_slowest_and_fastest_cells": [-32.1, -30.7]}, "400 °C": {"r²SCAN": -11.6, "r²SCAN+rVV10": -11.5, "PBEsol": -9.2, "HSE06": -11.6, "DD-PBE0": -11.7, "r²SCAN's_slowest_and_fastest_cells": [-12.0, -11.2]}}, "by_cell": {"cell 1": {"search": "6 paths that a learned potential proposed, 207 pulls and 16 bands met 91 sites and 27 converged saddles, in 12,267 force calls, of which the last 4,875 gained little or nothing.", "barrier_eV": {"r²SCAN": 3.23, "r²SCAN+rVV10": 3.24, "PBEsol": 2.89, "HSE06": 3.17, "DD-PBE0": 3.18}, "r²SCAN": {"lowest_site": {"film's_bonds_changed": {"broken": {"Al–O": 1, "La–O": 2}, "made": {"Al–O": 1, "La–O": 3}}, "neighbours_Å": "O 2.63, O 2.63, O 2.68, O 2.76, O 2.82, O 2.95, La 3.16, O 3.17", "guest's_Bader_charge_e": 0.8, "cell's_moment_μB": 0, "film's_strain_energy_eV": 0.93, "atoms_within_3.6_Å_of_the_guest_xyz": "O 0.57 1.18 2.28; O 1.36 1.01 -2.02; O -1.82 1.89 0.51; O 0.40 -2.73 0.10; O -2.49 -1.31 -0.25; O -1.39 0.37 -2.57; Al -0.16 1.66 -2.62; Al -2.22 -1.03 -1.96; La 2.53 -1.72 0.76; O 2.99 0.66 0.82; La -2.87 0.23 1.70; Al 0.32 -0.17 3.37; Al 2.24 1.75 1.97; O -1.26 -0.97 3.21"}, "highest_top": {"distance_from_the_lowest_site_Å": 3.7, "film's_bonds_changed_since_then": {"broken": {"Al–O": 2, "La–O": 6}, "made": {"Al–O": 2, "La–O": 8}}, "neighbours_Å": "O 2.51, O 2.57, O 2.64, O 2.73, Al 2.78, O 2.92, La 3.05, La 3.23, O 3.25", "guest's_Bader_charge_e": 0.77, "cell's_moment_μB": 0, "highest_filled_level": {"over_the_film's_valence_edge_eV": -0.14, "share_on_the_guest": 0.02}, "film's_strain_energy_eV": 3.5, "atoms_within_3.6_Å_of_the_guest_xyz": "O -1.29 -2.10 0.46; O 0.42 2.33 1.01; O 1.65 1.49 -1.42; O -2.68 0.42 -0.32; Al -2.51 -0.85 0.86; Al 0.68 2.73 -0.64; O 1.90 -1.69 -1.44; O -1.91 -0.13 2.35; La 3.05 -0.08 0.02; La -0.29 -2.24 -2.31; O 2.14 -1.75 1.71; O -0.65 2.96 -1.78; La -0.44 1.75 3.10"}, "hops": [{"top_eV": 3.23, "neighbours_at_the_top_Å": "O 2.51, O 2.57, O 2.64, O 2.73, Al 2.78, O 2.92, La 3.05, La 3.23, O 3.25", "next_site_eV": 2.04, "neighbours_there_Å": "O 2.60, O 2.65, O 2.65, O 2.69, O 2.71, O 2.84, La 3.01, La 3.09", "guest_moves_Å": 5.0, "film's_largest_move_Å": 1.4, "lesser_sites_passed": 5}, {"top_eV": 2.95, "neighbours_at_the_top_Å": "O 2.55, O 2.58, O 2.58, O 2.64, O 2.69, La 2.98, O 2.98, La 3.10, La 3.28", "next_site_eV": 0.17, "neighbours_there_Å": "O 2.78, O 2.85, O 2.88, O 2.88, O 3.09, O 3.10, O 3.24, O 3.27, La 3.43, La 3.63", "guest_moves_Å": 1.7, "film's_largest_move_Å": 2.5, "lesser_sites_passed": 3}, {"top_eV": 2.57, "neighbours_at_the_top_Å": "O 2.57, O 2.68, O 2.68, O 2.91, O 2.98, La 2.98, O 3.00, La 3.00, O 3.00, O 3.18", "next_site_eV": 2.11, "neighbours_there_Å": "O 2.68, O 2.75, O 2.78, O 2.84, La 2.95, Al 2.98, O 3.00, O 3.01, La 3.07, O 3.10, O 3.42", "guest_moves_Å": 2.8, "film's_largest_move_Å": 2.8, "lesser_sites_passed": 3}, {"top_eV": 2.8, "neighbours_at_the_top_Å": "O 2.43, O 2.63, O 2.68, O 2.73, O 2.78, La 2.79, O 2.89, O 2.92", "next_site_eV": 0.64, "neighbours_there_Å": "O 2.47, O 2.62, O 2.73, O 2.78, O 2.83, O 2.92, La 3.13, O 3.15, O 3.36", "guest_moves_Å": 4.1, "film's_largest_move_Å": 1.8, "lesser_sites_passed": 1}, {"top_eV": 2.34, "neighbours_at_the_top_Å": "O 2.49, O 2.63, O 2.64, O 2.78, O 2.78, O 2.90, O 3.30, O 3.41, O 3.46", "next_site_eV": 1.92, "neighbours_there_Å": "O 2.56, O 2.58, O 2.63, O 2.67, O 2.85, O 3.02, La 3.11, O 3.18, O 3.28", "guest_moves_Å": 1.7, "film's_largest_move_Å": 1.6, "lesser_sites_passed": 2}, {"top_eV": 2.63, "neighbours_at_the_top_Å": "O 2.54, O 2.61, O 2.68, Al 2.71, O 2.77, O 2.79, O 2.94, O 3.06, La 3.10", "next_site_eV": 1.74, "neighbours_there_Å": "O 2.65, O 2.69, O 2.71, O 2.77, O 2.88, O 2.91, O 2.92, La 3.12, O 3.33", "guest_moves_Å": 4.2, "film's_largest_move_Å": 0.9}], "film's_bonds_changed_at_the_end": {"broken": {"Al–O": 2, "La–O": 7}, "made": {"Al–O": 2, "La–O": 10}}, "lasting_change_in_the_film_eV": 1.42}}, "cell 2": {"search": "3 paths that a learned potential proposed, 157 pulls and 4 bands met 69 sites and 29 converged saddles, in 8,691 force calls, of which the last 5,012 gained little or nothing.", "barrier_eV": {"r²SCAN": 3.34, "r²SCAN+rVV10": 3.31, "PBEsol": 3.06, "HSE06": 3.42, "DD-PBE0": 3.43}, "r²SCAN": {"lowest_site": {"film's_bonds_changed": {"broken": {"La–O": 8}, "made": {"La–O": 8}}, "neighbours_Å": "O 2.74, O 2.75, O 2.79, O 2.92, O 3.15, O 3.34, La 3.64", "guest's_Bader_charge_e": 0.84, "cell's_moment_μB": 0, "film's_strain_energy_eV": 1.59, "atoms_within_3.6_Å_of_the_guest_xyz": "O -2.09 1.70 -0.50; O 0.10 -2.03 1.85; O 2.22 -0.19 -1.68; O 2.45 -0.18 1.58; O -1.59 1.12 2.48; Al 1.73 -1.63 2.27; O -2.87 -1.35 1.04; La -0.59 3.30 -0.58; O -0.27 2.05 -2.92; O -1.65 -0.55 -3.14; O 1.07 3.19 1.26"}, "highest_top": {"distance_from_the_lowest_site_Å": 5.4, "film's_bonds_changed_since_then": {"broken": {"La–O": 9}, "made": {"La–O": 11}}, "neighbours_Å": "O 2.51, O 2.60, O 2.63, O 2.70, Al 2.80, O 2.83, O 2.85, O 2.86, Al 2.87, O 3.12, La 3.18", "guest's_Bader_charge_e": 0.77, "cell's_moment_μB": 0, "film's_strain_energy_eV": 2.66, "atoms_within_3.6_Å_of_the_guest_xyz": "O -1.38 -2.05 -0.40; O -1.47 1.47 -1.56; O 0.97 2.43 -0.27; O 2.11 0.33 1.64; Al 1.38 1.99 1.40; O 2.57 -0.93 -0.74; O -0.06 1.61 2.34; O 0.85 -2.26 1.53; Al 2.38 -1.32 0.92; O 0.86 0.18 -2.99; La -1.23 -1.15 -2.70; Al -0.38 2.84 -1.43; La -3.17 -0.47 0.07; Al -0.55 -3.17 0.65"}, "hops": [{"top_eV": 3.34, "top_is": "a site with next to no barrier beside it", "neighbours_at_the_top_Å": "O 2.51, O 2.60, O 2.63, O 2.70, Al 2.80, O 2.83, O 2.85, O 2.86, Al 2.87, O 3.12, La 3.18", "next_site_eV": 1.48, "neighbours_there_Å": "O 2.55, O 2.69, O 2.84, O 2.86, Al 2.90, O 2.93, O 2.99, La 3.27", "guest_moves_Å": 5.8, "film's_largest_move_Å": 2.7, "lesser_sites_passed": 3}, {"top_eV": 1.67, "neighbours_at_the_top_Å": "O 2.55, O 2.58, O 2.65, O 3.21", "next_site_eV": 1.12, "neighbours_there_Å": "O 2.48, O 2.65, O 2.70, O 2.83, O 2.88, O 2.89, O 3.21, La 3.21, La 3.25", "guest_moves_Å": 3.3, "film's_largest_move_Å": 1.3, "lesser_sites_passed": 1}, {"top_eV": 2.02, "neighbours_at_the_top_Å": "O 2.50, O 2.66, O 2.83, O 2.88, O 2.88, O 3.03, O 3.15, La 3.19, La 3.27", "next_site_eV": 1.7, "neighbours_there_Å": "O 2.64, O 2.67, O 2.83, O 2.98, O 3.10, La 3.13, La 3.15, O 3.17, O 3.23, O 3.28, O 3.39, O 3.40", "guest_moves_Å": 1.0, "film's_largest_move_Å": 1.7, "lesser_sites_passed": 1}, {"top_eV": 1.96, "neighbours_at_the_top_Å": "O 2.58, O 2.66, O 2.78, O 3.03, O 3.06, La 3.07, O 3.08, La 3.09, O 3.18, O 3.34", "next_site_eV": 1.58, "neighbours_there_Å": "O 2.52, O 2.65, O 2.74, O 2.84, O 2.95, O 3.03, La 3.06, La 3.07, O 3.37", "guest_moves_Å": 0.4, "film's_largest_move_Å": 1.2}, {"top_eV": 2.35, "neighbours_at_the_top_Å": "O 2.59, O 2.69, O 2.70, O 2.88, O 2.91, La 2.93, La 2.95, O 3.20, La 3.43", "next_site_eV": 2.31, "neighbours_there_Å": "O 2.60, O 2.62, O 2.72, O 2.89, O 2.92, La 3.01, La 3.03, La 3.23, O 3.31", "guest_moves_Å": 1.7, "film's_largest_move_Å": 1.4}], "film's_bonds_changed_at_the_end": {"broken": {"La–O": 9}, "made": {"La–O": 8}}, "lasting_change_in_the_film_eV": -0.28}}}, "doubts": ["Some of these results are doubtful; see the notes after them."], "notes_on_the_results": {"doubts": ["In cell 1 the guest leaves the film damaged, so a lower way probably exists, which may be a collective one."]}, "run_times": ["further relaxations at one charge, in r²SCAN at the searches' cutoff, in our DFT code, 2 runs (106 atoms): 88 to 106 s each on one H100.", "a stretch of the search for hops, in r²SCAN at the searches' cutoff, in our DFT code, 4 runs (106 atoms): 320 to 1,008 s each on one H100.", "searches for saddles and their ends with a learned potential, and not DFT, 4 runs (106 atoms): 389 to 567 s each on one shared H100.", "saddles from proposed paths, in r²SCAN at the searches' cutoff, in our DFT code, 2 runs (106 atoms): 78 to 149 s each on one H100.", "single points in r²SCAN, with the search for lower states, in our DFT code, 8 runs (105 to 106 atoms): 120 to 440 s each on 8 vCPUs (AMD EPYC 9755).", "single points in r²SCAN, then r²SCAN+rVV10, then PBEsol, with the search for lower states, in our DFT code, 4 runs (106 atoms): 88 to 150 s each on 8 vCPUs (AMD EPYC 9755).", "single points in HSE06, then DD-PBE0, with the search for lower states, in our DFT code, 4 runs (106 atoms): 15 to 24 s each on one H100.", "relaxations of the film with the guest taken out, in r²SCAN at the searches' cutoff, in our DFT code, 2 runs (105 atoms): 332 to 491 s each on 4 vCPUs (AMD EPYC 9755)."]}